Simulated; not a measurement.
{"formula": "BiPt4Te8", "space_group": "R-3m", "property": "orbital make-up of the electronic states", "method": {"name": "r²SCAN+rVV10, with Löwdin's projections of the states", "program": "our DFT code", "known_error": "In our tests on 61 crystals, our DFT code and VASP agreed within 0.05 eV on a centre and 1 point on a share nine times in ten, but another choice of orbitals often changes a share by 10 to 60% of itself, and typically moves a centre by 0.1 eV, or by 0.3 for an early metal's d and 0.7 for a metal's p."}, "notes": ["Our DFT code projects the states on free atoms' orbitals, made orthogonal by Löwdin's method, and our own script averages over energy, so counts and shares are approximate.", "A shell's centre is the mean energy of the middle 80% of its filled states, over all its element's atoms, and its marks are the means around their 10% and 90% points. Its count includes its share of the bonds, so a formally empty shell has one too.", "Energies are from the Fermi level, and states are counted down to −12 eV, or −17 for Bi 6s, Bi 6p, Te 5s and Te 5p. A shell may have gaps between its marks, so its centre is a mean and needn't be a level. Weight in a distant band can pull a mark far out, and the centre too.", "Densities of states are of both spins, and are converged to about 5%, except beside narrow peaks and in dips. Those at the Fermi level are averaged over about 0.1 eV, so beside a steep edge they take in its tail.", "The rest of the states lies in shells that aren't named, such as most elements' outer s, or in no orbital, as between the atoms. Most metals' empty p shells aren't projected on, so their neighbours' counts and shares take in part of that weight.", "These states are calculated without spin–orbit coupling, which would split Bi 6p, Pt 5d and Te 5p."], "values": {"filled_shells": {"Bi 6s": {"electrons_per_atom": 1.9, "centre_eV": -11.11, "lower_mark_eV": -13.5, "upper_mark_eV": -5.9}, "Bi 6p": {"electrons_per_atom": 2.9, "centre_eV": null, "lower_mark_eV": null, "upper_mark_eV": -0.4}, "Pt 5d": {"electrons_per_atom": 8.8, "centre_eV": -4.2, "lower_mark_eV": -5.8, "upper_mark_eV": -2.2}, "Te 5s": {"electrons_per_atom": 1.9, "centre_eV": -11.95, "lower_mark_eV": -13.3, "upper_mark_eV": -6.9}, "Te 5p": {"electrons_per_atom": 4.1, "centre_eV": -3.68, "lower_mark_eV": -6.2, "upper_mark_eV": -1.1}}, "states_at_the_fermi_level_per_eV_per_atom": 0.36, "mean_states_per_eV_per_atom_in_ranges_from_the_fermi_level": {"−1.5 to 0 eV": 0.42, "−0.3 to 0 eV": 0.28, "0 to 0.3 eV": 0.43, "0 to 1.5 eV": 0.66}, "shares_at_the_fermi_level_percent": {"Te 5p": 46, "Pt 5d": 23, "Bi 6p": 18, "Te 5s": 6, "Bi 6s": 1, "the rest": 6}, "states_at_the_fermi_level_per_eV_per_atom_of_its_element": {"Bi 6s": 0.034, "Bi 6p": 0.87, "Pt 5d": 0.28, "Te 5s": 0.035, "Te 5p": 0.27}}, "structure": {"cell": {"a": 8.035, "c": 20.921}, "sites": [["Bi", "3a", 0, 0, 0], ["Pt", "3b", 0, 0, 0.5], ["Pt", "9d", 0.5, 0, 0.5], ["Te", "6c", 0, 0, 0.2334], ["Te", "18h", 0.1663, 0.8337, 0.0998]], "relaxed_in": "r²SCAN+rVV10", "starting_structure": "a calculated one from the Alexandria database"}, "ground_state": {"method": "r²SCAN+rVV10", "program": "our DFT code", "energy_above_hull_meV_per_atom": 128, "magnetic_order": "none"}, "notes_on_the_results": {"notes": ["Part of Bi 6p lies far down, among the s bands, which pull its lower mark down to −9.3 eV, and can pull its centre too, which comes out at −3.28 eV, so neither is given as a value.", "Within 1.5 eV of the Fermi level the density of states, per eV and atom and averaged over about 0.1 eV, is highest (0.90) at +1.25 eV. Within 1.5 eV of the Fermi level it is lowest (0.24) at −0.30 eV."]}, "run_times": {"this_property": ["Our DFT code, r²SCAN+rVV10 single point with density of states (13 atoms, 6×6×6 k-mesh, 10×10×10 k-mesh for the density of states): 43 s on 16 vCPUs (Intel Xeon)."]}}